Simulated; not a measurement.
{"material": "amorphous La₀.₇Lu₀.₃O₁.₅ on 4H-SiC", "family": "amorphous insulators on GaN and silicon carbide", "design": {"channel": "4H-SiC", "host": "La", "guest": "Lu", "share": 0.3, "nitrogen": 0}, "what": "one cell of amorphous La₀.₇Lu₀.₃O₁.₅", "formula": "La25Lu11O54", "method": "Quenched from the melt with the learned potential PET-MAD, which also gave the vibrations, and relaxed with its cell in r²SCAN (our DFT code). The gap with vibrations is from one snapshot, so its difference from the gap at rest is noisy. A gap is at Γ. It passes over one filled level for every 20 anions, and up to as many empty ones that are spread over fewer than ten atoms. The optical permittivity is from r²SCAN in VASP.", "check_against_measurements": {"summary": "Barriers for holes were compared with 18 photoemission values from three groups, mostly of simple oxides on GaN. A change of insulator within one group's values was 0.63 eV off, against 1.03 eV for predicting no change, but among the metal oxides alone it was hardly better than predicting no change. Barriers for electrons failed the same check (1.6 eV off, no better than no change), and oxynitrides, the interface's own dipole and the other properties are unchecked.", "properties": {"barrier for holes": {"bar": "missed, with an error in a change of 0.63 eV, where 0.5 was allowed and predicting no change gives 1.03", "least_change_taken_as_resolved": "0.65 eV"}}, "failed": {"barrier for electrons": "an error in a change of 1.63 eV, against a bar of 0.50 and 1.60 for predicting no change"}}, "known_limit": "Against 12 measured cases on GaN and SiC, ten of this method's conduction edges were within about 0.8 eV, as often high as low. MgO's was about 3 eV too low, and that of an oxide of Al and Ti 1.5 eV too high. So a change in the barrier for electrons between insulators was no better than predicting none.", "caveats": ["By our own rule, a cell is partly crystallised if its cations' strongest Bragg peak is over half a perfect crystal's. Glassy ones have 0.15 to 0.4 of it, and some lie between.", "The hybrid's gaps of these glasses can miss those of real films by about 2 eV either way. Silica's is 9.9 eV against a measured 8.9 (Afanas'ev and Stesmans, 2000), and MgO's barriers on GaN are 2.3 eV for holes and 0.1 for electrons, against a measured 1.2 and 2.8 (Supardan and colleagues, 2019)."], "quench_ps": 14.4, "partly_crystallised": true, "density_g_cm3": 7.125, "optical_permittivity_zz": 4.131, "gap_ev": {"r2scan": 4.054, "hse06": 5.075, "dielectric_dependent_pbe0": 5.74, "dielectric_dependent_pbe0_with_vibrations": 5.391}, "cations": {"La": {"anions_around": 6.52, "median_bond_angstrom": 2.469}, "Lu": {"anions_around": 5.545, "median_bond_angstrom": 2.206}}, "largest_force_left_ev_angstrom": 0.024, "structure_from_learned_potential": {"lattice_angstrom": [[11.307, 0.0, 0.0], [0.0, 11.307, 0.0], [0.0, 0.0, 11.307]], "sites_fractional": [["La", 0.0355, 0.5702, 0.6453], ["La", 0.5383, 0.7472, 0.2805], ["La", 0.8107, 0.2131, 0.1922], ["O", 0.16, 0.7585, 0.1405], ["O", 0.4037, 0.8984, 0.8689], ["O", 0.555, 0.8394, 0.0969], ["O", 0.3763, 0.8808, 0.3235], ["O", 0.6484, 0.2947, 0.7929], ["La", 0.2287, 0.7142, 0.4052], ["O", 0.9943, 0.6348, 0.4127], ["Lu", 0.5262, 0.4525, 0.1154], ["O", 0.1218, 0.3465, 0.4575], ["O", 0.7077, 0.5511, 0.5233], ["O", 0.5345, 0.3377, 0.4248], ["La", 0.5253, 0.714, 0.9307], ["O", 0.8642, 0.7768, 0.1545], ["O", 0.1455, 0.4168, 0.7436], ["O", 0.945, 0.5255, 0.0734], ["O", 0.6527, 0.8042, 0.4535], ["La", 0.2483, 0.7897, 0.7617], ["O", 0.535, 0.0346, 0.5505], ["O", 0.9865, 0.1174, 0.43], ["La", 0.038, 0.0838, 0.011], ["Lu", 0.2588, 0.6026, 0.0933], ["La", 0.7094, 0.4878, 0.7891], ["O", 0.1667, 0.9255, 0.9336], ["O", 0.3995, 0.8366, 0.6174], ["La", 0.015, 0.9767, 0.5833], ["O", 0.8809, 0.8869, 0.436], ["La", 0.5182, 0.1743, 0.2825], ["O", 0.4328, 0.3611, 0.9751], ["Lu", 0.3434, 0.9756, 0.4967], ["O", 0.2234, 0.0183, 0.672], ["La", 0.5385, 0.2415, 0.6111], ["O", 0.3238, 0.6595, 0.9108], ["O", 0.4207, 0.6169, 0.4124], ["La", 0.9963, 0.8869, 0.2731], ["O", 0.9063, 0.9401, 0.9036], ["O", 0.8955, 0.4225, 0.735], ["Lu", 0.2862, 0.0589, 0.8549], ["O", 0.615, 0.7885, 0.7439], ["La", 0.3366, 0.4668, 0.8141], ["O", 0.2189, 0.653, 0.5992], ["O", 0.8136, 0.9758, 0.6539], ["O", 0.6603, 0.0131, 0.8575], ["La", 0.1505, 0.1638, 0.3269], ["La", 0.7374, 0.9346, 0.0529], ["O", 0.215, 0.5427, 0.2751], ["O", 0.5163, 0.5608, 0.7589], ["O", 0.1585, 0.9103, 0.4425], ["La", 0.3114, 0.914, 0.1104], ["Lu", 0.5225, 0.9531, 0.73], ["O", 0.6997, 0.1112, 0.3402], ["La", 0.9093, 0.2896, 0.5286], ["O", 0.4377, 0.6191, 0.1298], ["Lu", 0.7937, 0.8325, 0.7746], ["O", 0.9976, 0.1678, 0.676], ["La", 0.8125, 0.1463, 0.781], ["O", 0.3634, 0.3647, 0.6227], ["O", 0.7776, 0.7217, 0.9319], ["O", 0.1506, 0.0142, 0.1824], ["O", 0.204, 0.4525, 0.998], ["Lu", 0.6809, 0.4428, 0.3674], ["La", 0.025, 0.4764, 0.2688], ["Lu", 0.2715, 0.2865, 0.0645], ["O", 0.6681, 0.5794, 0.241], ["La", 0.5474, 0.1853, 0.9432], ["O", 0.3258, 0.1597, 0.4421], ["La", 0.338, 0.4185, 0.4112], ["La", 0.1979, 0.2425, 0.6443], ["O", 0.8916, 0.2281, 0.9678], ["O", 0.6449, 0.1118, 0.1049], ["La", 0.5291, 0.6719, 0.5843], ["O", 0.1768, 0.2121, 0.8969], ["O", 0.8776, 0.7182, 0.6512], ["O", 0.0953, 0.2744, 0.1579], ["O", 0.4376, 0.1327, 0.769], ["O", 0.7429, 0.1944, 0.5811], ["Lu", 0.7834, 0.6147, 0.0905], ["O", 0.854, 0.3707, 0.3414], ["O", 0.647, 0.5229, 0.9881], ["O", 0.0727, 0.678, 0.8168], ["La", 0.011, 0.7678, 0.9799], ["Lu", 0.7177, 0.9962, 0.4862], ["La", 0.0214, 0.3895, 0.9146], ["O", 0.8983, 0.0285, 0.1565], ["O", 0.3783, 0.3307, 0.2187], ["O", 0.6381, 0.3319, 0.205], ["O", 0.3604, 0.1101, 0.0361], ["Lu", 0.8223, 0.7079, 0.4757]]}, "structure_after_r2scan": {"lattice_angstrom": [[11.414, 0.039, 0.052], [0.039, 11.453, -0.173], [0.052, -0.173, 11.165]], "sites_fractional": [["La", 0.0369, 0.5658, 0.6409], ["La", 0.5388, 0.7505, 0.2804], ["La", 0.8077, 0.2147, 0.1884], ["O", 0.165, 0.7603, 0.1466], ["O", 0.4051, 0.8969, 0.8696], ["O", 0.5648, 0.8375, 0.0979], ["O", 0.3777, 0.8843, 0.3206], ["O", 0.6414, 0.2967, 0.7898], ["La", 0.2307, 0.71, 0.4024], ["O", 0.9941, 0.6234, 0.416], ["Lu", 0.545, 0.4691, 0.1052], ["O", 0.116, 0.3482, 0.4624], ["O", 0.7066, 0.5512, 0.5258], ["O", 0.5312, 0.3396, 0.4259], ["La", 0.5252, 0.7177, 0.9262], ["O", 0.8703, 0.7832, 0.1577], ["O", 0.1449, 0.4187, 0.7484], ["O", 0.9466, 0.5307, 0.0716], ["O", 0.6556, 0.8018, 0.451], ["La", 0.2507, 0.786, 0.7585], ["O", 0.5358, 0.0284, 0.549], ["O", 0.9944, 0.1113, 0.428], ["La", 0.0372, 0.0868, 0.0085], ["Lu", 0.261, 0.6039, 0.0946], ["La", 0.7073, 0.4849, 0.7718], ["O", 0.1689, 0.9237, 0.936], ["O", 0.4004, 0.8342, 0.6144], ["La", 0.0163, 0.9776, 0.5865], ["O", 0.8819, 0.8836, 0.4364], ["La", 0.5163, 0.1739, 0.2765], ["O", 0.4304, 0.3672, 0.991], ["Lu", 0.3395, 0.9723, 0.5007], ["O", 0.2207, 0.0107, 0.6766], ["La", 0.5335, 0.2325, 0.6068], ["O", 0.321, 0.6622, 0.9129], ["O", 0.4265, 0.6145, 0.4077], ["La", 0.9991, 0.9002, 0.2756], ["O", 0.91, 0.9433, 0.8991], ["O", 0.8942, 0.4216, 0.7288], ["Lu", 0.288, 0.056, 0.8568], ["O", 0.6182, 0.7895, 0.7428], ["La", 0.335, 0.4685, 0.8166], ["O", 0.223, 0.6397, 0.5942], ["O", 0.8138, 0.9754, 0.6533], ["O", 0.6592, 0.0168, 0.8567], ["La", 0.1611, 0.1743, 0.3256], ["La", 0.7402, 0.9365, 0.0508], ["O", 0.2162, 0.5385, 0.2741], ["O", 0.5114, 0.5658, 0.757], ["O", 0.1595, 0.8992, 0.4475], ["La", 0.3098, 0.9145, 0.1103], ["Lu", 0.5244, 0.9516, 0.73], ["O", 0.695, 0.1088, 0.3378], ["La", 0.9097, 0.2817, 0.5248], ["O", 0.4403, 0.6224, 0.1275], ["Lu", 0.7971, 0.8317, 0.7708], ["O", 0.9967, 0.1682, 0.6796], ["La", 0.8082, 0.1471, 0.781], ["O", 0.363, 0.3619, 0.6306], ["O", 0.7805, 0.7344, 0.9339], ["O", 0.1523, 0.0204, 0.1817], ["O", 0.2002, 0.4532, 0.0031], ["Lu", 0.6772, 0.4441, 0.3665], ["La", 0.0261, 0.4716, 0.2666], ["Lu", 0.2685, 0.2881, 0.0678], ["O", 0.673, 0.5791, 0.2369], ["La", 0.5439, 0.1887, 0.9441], ["O", 0.3172, 0.1554, 0.4694], ["La", 0.3367, 0.4208, 0.4228], ["La", 0.1968, 0.2386, 0.6499], ["O", 0.8893, 0.2296, 0.969], ["O", 0.6436, 0.1149, 0.1014], ["La", 0.5324, 0.673, 0.5814], ["O", 0.1794, 0.2106, 0.8981], ["O", 0.8792, 0.7154, 0.6465], ["O", 0.0858, 0.2768, 0.1554], ["O", 0.4365, 0.1285, 0.7696], ["O", 0.7424, 0.1896, 0.5787], ["Lu", 0.7904, 0.6258, 0.0886], ["O", 0.8483, 0.3702, 0.3402], ["O", 0.6575, 0.5323, 0.9774], ["O", 0.0734, 0.6871, 0.81], ["La", 0.0163, 0.7747, 0.9791], ["Lu", 0.7189, 0.9958, 0.4839], ["La", 0.0197, 0.3883, 0.9162], ["O", 0.8986, 0.0341, 0.1539], ["O", 0.3368, 0.2919, 0.2485], ["O", 0.6264, 0.3342, 0.2006], ["O", 0.3625, 0.1128, 0.0387], ["Lu", 0.8257, 0.7061, 0.4701]]}, "run_times": ["r²SCAN and HSE06 on the channel's crystal in our DFT code (8 atoms): 8 s on 16 vCPUs (Intel Xeon).", "melt, quench and vibrations of the glass with PET-MAD, 6 runs (90 atoms): 1,186 to 3,933 s each on 4 vCPUs (AMD EPYC).", "r²SCAN relaxation of the glass in our DFT code, 6 runs (90 atoms): 345 to 924 s each on 16 vCPUs (AMD EPYC, Intel Xeon).", "levels of the glass in our DFT code, once with HSE06 and twice with dielectric-dependent PBE0, 6 runs (90 atoms): 463 to 1,477 s each on 16 vCPUs (Intel Xeon).", "melt and quench of the insulator on the channel with PET-MAD, 10 runs (265 atoms): 1,082 to 1,375 s each on 16 vCPUs (AMD EPYC).", "r²SCAN relaxation of the stack in our DFT code, 10 runs (361 atoms): 305 to 690 s each on 16 vCPUs (Intel Xeon)."]}